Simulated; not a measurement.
{"formula": "MgSc6Te8", "space_group": "Fm-3m", "property": "Bader charges", "method": {"name": "r²SCAN+rVV10, with Bader's analysis of the density", "program": "our DFT code", "known_error": "In our tests on over 100 crystals, our DFT code's and VASP's mean charges of an element differed by 0.01 e in the median, and by about 0.3 e at most, in perchlorates, where our DFT code's match a calculation with all the electrons."}, "notes": ["Sites are numbered by element in the order of the structure's list, and are given only where an element's atoms differ by 0.05 e or more.", "A Bader charge is not an oxidation state: in a salt it's usually smaller, and in an alloy it also counts how the atoms share the space.", "Our own script averages the atoms' charges, and gives any maximum of the density on a bond between two like atoms of a non-metal or metalloid to those atoms.", "Electrons between the atoms, as in an electride, count as an atom's unless the density has a maximum there.", "The values leave out spin–orbit coupling."], "values": {"mean_charges_e": {"Mg": 1.64, "Sc": 1.58, "Te": -1.39}, "charges_of_unlike_sites_e": {"Te1": -1.47, "Te2": -1.37}, "mean_basin_volumes_Å3": {"Mg": 6.5, "Sc": 12.3, "Te": 39.9}}, "structure": {"cell": {"a": 11.692}, "sites": [["Mg", "4a", 0, 0, 0], ["Sc", "24d", 0, 0.25, 0.25], ["Te", "8c", 0.25, 0.25, 0.25], ["Te", "24e", 0.2521, 0, 0]], "relaxed_in": "r²SCAN+rVV10", "starting_structure": "a calculated one from the Alexandria database"}, "ground_state": {"method": "r²SCAN+rVV10", "program": "our DFT code", "energy_above_hull_meV_per_atom": 65, "magnetic_order": "none"}, "run_times": {"this_property": ["Our DFT code, r²SCAN+rVV10 single point with Bader charges (15 atoms, 6×6×6 k-mesh): 37 s on 4 vCPUs (Intel Xeon)."]}}